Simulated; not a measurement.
{"formula": "TiAuGa", "space_group": "Cmcm", "property": "magnetic ground state among collinear orders", "method": {"name": "r²SCAN", "program": "dft", "known_error": "On metals with no moment on V to Ni or in an f shell in our tests, it told rightly whether a magnet has a net moment or is an antiferromagnet in 4 of 7, gave moments to 7 of 18 that have no magnetic order, and made weak magnets' moments several times too large. Its competing phases and elements may have used any of our builds. Put on one zero, their energies agreed within 0.13 meV per atom in nine of ten, but about one magnetic run in fifty ended in another state."}, "notes": ["The moments are spins alone, and a site's is that within a sphere whose radius is about 0.4 of its atom's shortest bond.", "The values with spin–orbit coupling rest on a further run, with no atom moved and the spins started along c. All the others leave it out."], "caution": "Some of these results are doubtful; see the notes after them.", "values": {"magnetic_order": "antiferromagnetic", "kind_of_order_is_decided_in_this_method": false, "net_moment_μB_per_formula_unit": 0.0, "site_moments_μB": {"Ti": [0.16, -0.16]}, "with_spin_orbit": {"sizes_of_spin_moments_μB": {"Ti": 0.19}}, "without_it_on_the_same_k_points": {"sizes_of_spin_moments_μB": {"Ti": 0.19}}, "list_of_orders": [{"order": "the ground state's order (spins opposed in all of the Ti–Ti pairs at 4.97 Å)", "energy_meV_per_magnetic_atom": -1.1}, {"order": "no moments", "energy_meV_per_magnetic_atom": 0}]}, "structure": {"cell": {"a": 4.22, "b": 12.425, "c": 3.738}, "sites": [["Ti", "4c", 0, 0.0847, 0.25], ["Au", "4c", 0, 0.7289, 0.25], ["Ga", "4c", 0, 0.4256, 0.25]], "relaxed_in": "r²SCAN", "starting_structure": "a calculated one from the Alexandria database"}, "ground_state": {"method": "r²SCAN", "program": "dft", "energy_above_hull_meV_per_atom": 69}, "notes_on_the_results": {"notes": ["By their coarse meshes of k-points, the list's energies can be several meV off.", "The crystal lies 69 meV per atom above another structure of this formula, one from our own calculations in space group P6_3mc.", "The magnetic order is undecided, since the lowest states are too close to rank with confidence. The values are for one of them. Spins are parallel out to 4.22 Å, and opposed in all of the Ti–Ti pairs at 4.98 Å and in none at 5.07 Å. The spins form alternating (100) layers, 2.1 Å apart. Only some starts reach its moments, and DFT often gives such a metal moments that the real one lacks, so this one's may not be real.", "This is the lowest state found from 11 collinear starts. The list's distances and energies, per Ti, are from rougher runs with fewer k-points, on the structure relaxed from parallel spins. With the two compared states relaxed and with the full k-points, this state lies 1.1 meV per Ti below the state without moments."]}}